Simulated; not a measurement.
{"formula": "PdP2", "space_group": "C2/c", "property": "infrared spectrum", "method": {"name": "r²SCAN, from the harmonic vibrations at Γ and the Born charges", "program": "dft", "known_error": "In our tests of r²SCAN on 200 measured infrared and Raman lines of 41 crystals, half of the frequencies were within 1.6% and nine in ten within 7%, soft ones worst, but no intensity was compared with a measurement."}, "notes": ["By symmetry, the optical modes are 3Ag + 3Bg, seen in Raman spectra alone; and 5Au + 4Bu, seen in infrared spectra alone.", "The lines are at their harmonic, transverse frequencies. Stability away from Γ wasn't calculated. Only some are described one by one, mostly the strongest. Intensities are areas, averaged over directions and for a mole of the formula as it's written. A relative one has the largest as 100, and is null where symmetry forbids the line. Brackets give the direction of the field that is absorbed. Only the main shares of the kinetic energy are given. A line with no motion named may still stretch bonds."], "caution": "Some of these results are doubtful; see the notes after them.", "values": {"infrared_active_lines": 9, "strongest_line_cm-1": 290, "its_intensity_km_per_mol": 118, "total_intensity_km_per_mol": 278, "highest_polar_longitudinal_frequency_cm-1": 436, "lines": [{"frequency_cm-1": 121, "symmetry": "Au (∥ b)", "relative_intensity": 9, "raman_active": false, "kinetic_energy": "Pd 98%"}, {"frequency_cm-1": 185, "symmetry": "Au (∥ b)", "relative_intensity": 3, "raman_active": false, "kinetic_energy": "Pd 95%"}, {"frequency_cm-1": 208, "symmetry": "Bu (⊥ b)", "relative_intensity": 11, "raman_active": false, "kinetic_energy": "Pd 56%, P 44%"}, {"frequency_cm-1": 290, "symmetry": "Bu (⊥ b)", "relative_intensity": 100, "raman_active": false, "kinetic_energy": "P 76%, Pd 24%"}, {"frequency_cm-1": 293, "symmetry": "Au (∥ b)", "relative_intensity": 87, "raman_active": false, "kinetic_energy": "P 76%, Pd 24%"}, {"frequency_cm-1": 344, "symmetry": "Bu (⊥ b)", "relative_intensity": 15, "raman_active": false, "kinetic_energy": "P 76%, Pd 24%", "motion": "stretches Pd–P"}, {"frequency_cm-1": 357, "symmetry": "Au (∥ b)", "relative_intensity": 8, "raman_active": false, "kinetic_energy": "P 81%, Pd 19%", "motion": "stretches Pd–P"}, {"frequency_cm-1": 462, "symmetry": "Bg", "relative_intensity": null, "raman_active": true, "kinetic_energy": "P 100%", "motion": "stretches P–P"}], "all_absorbing_lines_cm-1": [121, 157, 185, 208, 290, 293, 344, 357, 436], "their_relative_intensities": [9, 2, 3, 11, 100, 87, 15, 8, 1]}, "structure": {"cell": {"a": 6.895, "b": 5.864, "c": 5.887, "beta": 121.67}, "sites": [["Pd", "4c", 0.25, 0.25, 0], ["P", "8f", 0.1862, 0.1241, 0.334]], "relaxed_in": "r²SCAN", "starting_structure": "a calculated one from the Materials Project"}, "ground_state": {"method": "r²SCAN", "program": "dft", "energy_above_hull_meV_per_atom": 0, "magnetic_order": "none"}, "notes_on_the_results": {"notes": ["The second strongest line, at 293 cm⁻¹, is 87% as strong as the strongest, so a small error could make them change places.", "The Born charges, as means over directions and each element's atoms, are −1.44 for Pd and 0.72 for P.", "The remaining notes are on the crystal's structure and ground state.", "At its size, the gap in r²SCAN is typically 20 to 40% too narrow, by our tests, and can be under half the real one."]}, "run_times": {"this_property": ["r²SCAN DFPT Γ-point phonons, permittivity and Born charges with their ground state (6 atoms, 216 k-points, 1,680-point k-mesh for the field's response in a reduced basis): 3.1 min on 16 vCPUs (AMD EPYC)."]}}